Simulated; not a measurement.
{"formula": "ThOsH6", "space_group": "R-3m", "property": "orbital make-up of the electronic states", "method": {"name": "r²SCAN, with Löwdin's projections of the states", "program": "our DFT code", "known_error": "In our tests on 61 crystals, our DFT code and VASP agreed within 0.05 eV on a centre and 1 point on a share nine times in ten, but another choice of orbitals often changes a share by 10 to 60% of itself, and typically moves a centre by 0.1 eV, or by 0.3 for an early metal's d and 0.7 for a metal's p."}, "notes": ["Our DFT code projects the states on free atoms' orbitals, made orthogonal by Löwdin's method, and our own script averages over energy, so counts and shares are approximate.", "A shell's centre is the mean energy of the middle 80% of its filled states, over all its element's atoms, and its marks are the means around their 10% and 90% points. Its count includes its share of the bonds, so a formally empty shell has one too.", "Energies are from the valence-band top, and states are counted down to −12 eV, or −17 for Th 6d. A shell may have gaps between its marks, so its centre is a mean and needn't be a level. Weight in a distant band can pull a mark far out, and the centre too.", "The shares of the highest filled and the lowest empty state are means over any states that are degenerate with them. Those within 0.3 eV can differ, since a flatter band nearby can outweigh that state.", "In reality the 5f states of Th are much changed by spin–orbit coupling and by correlation, which are left out, so their figures are only a rough guide.", "The rest of the states lies in shells that aren't named, such as most elements' outer s, or in no orbital, as between the atoms. Most metals' empty p shells aren't projected on, so their neighbours' counts and shares take in part of that weight.", "The d shell of Th is wide enough to take in part of the neighbours' states, so its weight in the filled states can be too high.", "The f shell of Th is empty in the free atom, so its count is mixed in from other states, and its weight in the filled states depends much on the projection.", "r²SCAN puts the empty f levels of Th too low, so their share of the lowest empty states can be too high.", "These states are calculated without spin–orbit coupling, which would split Os 5d, Th 5f and Th 6d.", "The remaining notes are on the crystal's structure and ground state.", "The gap in r²SCAN is typically 20 to 30% too narrow, by our tests."], "values": {"filled_shells": {"Th 6d": {"electrons_per_atom": 2.2, "centre_eV": -3.32, "lower_mark_eV": -6.2, "upper_mark_eV": -1.1}, "Th 5f": {"electrons_per_atom": 0.6, "centre_eV": -1.51, "lower_mark_eV": -4.5, "upper_mark_eV": -0.3}, "Os 5d": {"electrons_per_atom": 7.1, "centre_eV": -1.67, "lower_mark_eV": -5.4, "upper_mark_eV": -0.2}, "H 1s": {"electrons_per_atom": 1.1, "centre_eV": -3.83, "lower_mark_eV": -6.5, "upper_mark_eV": -1.3}}, "shares_within_0.3_eV_of_the_valence_band_top_percent": {"Os 5d": 81, "H 1s": 8, "Th 5f": 6, "Th 6d": 2, "the rest": 2}, "shares_within_0.3_eV_of_the_conduction_band_bottom_percent": {"Th 5f": 58, "Th 6d": 17, "Os 5d": 15, "H 1s": 4, "the rest": 7}, "shares_of_the_highest_filled_state_percent": {"Os 5d": 86, "H 1s": 6, "Th 5f": 5, "the rest": 2}, "shares_of_the_lowest_empty_state_percent": {"Th 5f": 45, "Th 6d": 24, "Os 5d": 22, "H 1s": 4, "the rest": 6}}, "structure": {"cell": {"a": 4.546, "c": 11.63}, "sites": [["Th", "3a", 0, 0, 0], ["Os", "3b", 0, 0, 0.5], ["H", "18h", 0.1533, 0.8467, 0.2447]], "relaxed_in": "r²SCAN", "starting_structure": "a calculated one from the Alexandria database"}, "ground_state": {"method": "r²SCAN", "program": "our DFT code", "energy_above_hull_meV_per_atom": 0, "magnetic_order": "none"}, "run_times": {"this_property": ["Our DFT code, r²SCAN single point with density of states (8 atoms, 7×7×7 k-mesh, 15×15×15 k-mesh for the density of states): 6 s on 16 vCPUs (AMD EPYC)."]}}